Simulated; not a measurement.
{"formula": "Y5Sc5Si6", "space_group": "Amm2", "property": "magnetic moments under pressure", "method": {"name": "r²SCAN, from cells of slightly less and more volume with the shape and atoms relaxed, at 0 K", "program": "dft", "known_error": "In our tests of r²SCAN on three strongly magnetic metals, the net moment's fall with pressure was within 12% of the measured one in two of them, but three times too small in YFe₂, and in 29 crystals whose d ln m/d ln V was 1 or more, another meta-GGA found no magnetic order in half, and typically differed by a factor of two in the rest."}, "caution": "The crystal's structure or ground state is in some doubt; see the notes after the results.", "structure": {"cell": {"a": 6.026, "b": 14.192, "c": 8.246}, "sites": [["Y", "2a", 0, 0, 0], ["Y", "4d", 0, 0.1216, 0.3723], ["Y", "4e", 0.5, 0.1226, 0.1266], ["Sc", "2b", 0.5, 0, 0.4979], ["Sc", "8f", 0.2507, 0.1662, 0.7475], ["Si", "2a", 0, 0, 0.648], ["Si", "2b", 0.5, 0, 0.8447], ["Si", "4d", 0, 0.1996, 0.0503], ["Si", "4e", 0.5, 0.1947, 0.4506]], "relaxed_in": "r²SCAN", "starting_structure": "a calculated one from the Materials Project"}, "values": {"log_moment_slope_with_log_volume": null, "hydrostatic_bulk_modulus_GPa": 81.6}, "ground_state": {"method": "r²SCAN", "program": "dft", "energy_above_hull_meV_per_atom": 9, "magnetic_order": "ferromagnetic", "kind_of_order_is_decided_in_this_method": false}, "notes_on_the_results": {"notes": ["With 2% less and more volume (steps of 0.02 in ln V), and the shape and atoms relaxed, in the same magnetic order, the pressure changes by +1.70 and −1.56 GPa, which is a bulk modulus of 81.6 GPa. Each 1% of volume changes a by 0.42%, b by 0.29% and c by 0.29%.", "The moments are too weak for a slope, at 0.045 μB per atom. From the squeezed cell to the stretched one, the integral of the spin density's size is 0.000, 0.045 and 0.074 μB per atom.", "The remaining notes are on the crystal's structure and ground state.", "The magnetic order is undecided, since the lowest states are too close to rank with confidence. DFT often gives a metal weak moments that the real one lacks, so this one's may not be real."]}, "run_times": {"this_property": ["r²SCAN relaxation in a fixed cell, 7 runs (16 atoms, 252 k-points, spin-polarised): from 37 s (1 step) to 5.0 min (3 steps) on 16 vCPUs, summing to 20 min."]}}